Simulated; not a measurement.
{"material": "amorphous Si oxynitride with 35% N", "nominal_atomic_percent": {"N": 22.05, "O": 40.94, "Si": 37.01}, "how_its_cells_were_made": "The learned potential PET-MAD-S 1.6 cooled 6 melts of about 100 atoms (starting temperature 3900 to 4400 K) at 87 to 96 K/ps, with its pressure corrected to DFT's, to 45% of their starting temperature, and then to 300 K in a few ps. VASP, in r²SCAN+rVV10 without spin, then relaxed each glass's atoms and volume at 0 K. Springs kept the hot anions from pairing. So fast a quench leaves more disorder than a real glass has, and the composition may really crystallise or unmix.", "cells": 6, "density": {"method": "The volume that VASP's r²SCAN+rVV10 gave after the learned potential's quench.", "known_error": "It was 4% from the measured density (root mean square) in 45 oxide glasses and dense films.", "g_per_cm3": 2.57}, "thermal_conductivity": {"method": "Calculated by the harmonic theory of Allen and Feldman, in r²SCAN+rVV10 without spin, by our plane-wave PAW DFT code. That relaxed each cell's atoms again at its volume, to 0.003 eV/Å, and found its force constants by perturbation theory, at 500 eV and Γ. They were interpolated to 4×4×4 wavevectors, with the long-ranged forces of the Born charges. A mode's diffusivity sums its couplings to the others by the heat flux, and we gave that sum's delta function a Gaussian's standard deviation of 1.6 to 1.7 meV, which is four spacings of the lower half of the modes. The modes have Bose–Einstein statistics, and the structure is frozen at every temperature. Anharmonicity, the long free paths of sound waves, any electrons' heat and a film's interfaces are left out.", "known_error": "It usually reads low, and it failed its check on films. For about 55 bulk oxide glasses at room temperature, it gave a median 0.8 of the measured value, and 0.65 to 1.1 for eight in ten. About a quarter of those were measured as diffusivities, which we multiplied by our own heat capacities. For 19 oxide and nitride films the median was 0.8 too, but that range was 0.5 to 1.6, and it predicted the changes between one laboratory's films no better than assuming none. In–Zn and In–Ga–Zn oxides read 0.45 to 0.75, and no oxide of Hf or Zr could be checked. Other temperatures are nearly unchecked, and the cold values can be much lower still, as Si₃N₄'s was at 100 K.", "numerical_tests": "In tests on three to fourteen oxide cells each, other k-points, a higher cutoff or HSE06 moved the value at 300 K by under 2%. Twice the atoms moved Al₂O₃'s by 2%, and SiO₂'s by −1 ± 8%. VASP's force constants, with our own sum, agreed within 3% in two cells.", "at_300_k_w_per_m_k": 1.03, "its_standard_error_over_the_cells": 0.03, "by_cell_at_300_k_w_per_m_k": {"1": 1.04, "2": 1.08, "3": 0.917, "4": 1.05, "5": 1.12, "6": 0.959}, "thermal_diffusivity_at_300_k_mm2_per_s": 0.56, "by_temperature_w_per_m_k": {"100 K": 0.43, "150 K": 0.65, "200 K": 0.812, "250 K": 0.934, "300 K": 1.03, "400 K": 1.16, "500 K": 1.24, "600 K": 1.29}}, "minimum_thermal_conductivity": {"method": "Cahill and Pohl's formula, for comparison, with the speeds of sound from Voigt's averages of VASP's r²SCAN+rVV10 elastic constants. For those a learned potential proposed how the ions follow a strain.", "known_error": "For about 75 oxides and nitrides, the value at 300 K was a median 1.0 times the measured one, and 0.7 to 1.6 for eight in ten. Such cells' Young's moduli average about a fifth under the measured ones, so the speeds are probably a tenth low.", "longitudinal_and_transverse_speeds_km_per_s": [7.62, 4.48], "at_300_k_w_per_m_k": 1.3, "at_high_temperature_w_per_m_k": 1.7}, "thermodynamics": {"method": "Our harmonic sums over the same r²SCAN+rVV10 modes of our DFT code, at constant volume.", "known_error": "They weren't checked against measurements. They leave out anharmonicity, expansion, the glass transition and the configurational entropy.", "heat_capacity_j_per_g_k": {"100 K": 0.213, "150 K": 0.365, "200 K": 0.499, "250 K": 0.614, "300 K": 0.713, "400 K": 0.863, "500 K": 0.964, "600 K": 1.03}, "vibrational_entropy_at_300_k_j_per_k_and_mole_of_atoms": 12.0, "zero_point_energy_mev_per_atom": 108.0}, "vibrations": {"method": "Our sums over the same harmonic r²SCAN+rVV10 modes and Allen–Feldman diffusivities of our DFT code, with the cells pooled. A participation ratio is 1 where all atoms share a mode's energy equally.", "known_error": "They weren't checked against measurements. In four cells of various glasses, VASP's wavenumbers agreed within about 5 cm⁻¹ (root mean square). So small a cell describes the lowest band poorly, and overstates a localised mode's participation ratio.", "columns": ["per cent of the modes", "their mean diffusivity in mm²/s", "per cent of the conductivity at 300 K", "their mean participation ratio at Γ", "per cent of the infrared intensity at Γ, by the Born charges of every cell"], "by_wavenumber_per_cm": {"0 to 100": [2.8, 1.27, 10.9, 0.39, 0.1], "100 to 200": [9.8, 0.813, 23.8, 0.49, 0.3], "200 to 300": [12.1, 0.646, 21.6, 0.47, 1.0], "300 to 400": [13.4, 0.565, 18.8, 0.49, 4.2], "400 to 500": [11.9, 0.429, 11.0, 0.48, 7.4], "500 to 600": [6.4, 0.353, 4.1, 0.4, 4.1], "600 to 700": [6.4, 0.361, 3.4, 0.35, 4.3], "700 to 800": [7.9, 0.272, 2.5, 0.33, 6.4], "800 to 900": [7.5, 0.183, 1.3, 0.23, 17.2], "900 to 1000": [7.4, 0.185, 0.9, 0.19, 25.1], "1000 to 1100": [7.1, 0.259, 1.0, 0.23, 18.5], "1100 to 1200": [5.7, 0.26, 0.6, 0.16, 8.1], "1200 to 1300": [1.5, 0.176, 0.1, 0.06, 2.2], "1300 to 1400": [0.3, 0.038, 0.0, 0.02, 0.8], "1400 to 1500": [0.1, 0.04, 0.0, 0.02, 0.2]}}, "dielectric_response": {"method": "Perturbation theory in r²SCAN+rVV10 by our DFT code, on a shifted 2×2×2 mesh, with the ions' part from the harmonic modes at Γ. One soft mode can dominate that part in a cell, so these are medians over every cell.", "known_error": "These weren't themselves checked against measurements. In 356 oxide cells both constants were a median 2% above those of a method in VASP, whose static constant erred by about 25% against measured oxides. That one was 1.6 to 1.8 times too high for five of nine films with much La or Zr, and only 0.4 to 0.6 of the four highest measured constants, those of Nb₂O₅, SrTa₂O₆, LaLuO₃ and a bismuth borate.", "electronic_dielectric_constant": 2.81, "static_dielectric_constant": 5.61, "mean_born_charges_e": {"N": -2.09, "O": -1.78, "Si": 3.22}}, "run_times": ["r²SCAN+rVV10 relaxation, perturbation theory with a field and Allen–Feldman sums in our DFT code, 6 runs (100 atoms): 249 to 399 s each on 16 vCPUs (AMD EPYC)."]}